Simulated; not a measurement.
{"formula": "K3TlNp2Se6", "space_group": "C2/m", "property": "refractive index and optical absorption", "method": {"name": "r²SCAN+rVV10 by independent particles, moved to HSE06's gap, without excitons, local fields, phonons or spin–orbit coupling", "program": "dft", "known_error": "In our test on PbTe, whose gap spin–orbit coupling nearly closes, this method falsely made it a solar cell of 28% efficiency."}, "notes": ["Spin–orbit coupling, which is left out, splits a partly filled f shell, and may change the gap and this spectrum markedly.", "The onsets share the error of HSE06's gap. We have no test on such magnets, and in our tests on four magnetic dioxides of actinides HSE06 missed the measured gap by 0.3 eV on average.", "The remaining notes are on the crystal's structure and ground state.", "A partly filled 5f shell has several states in r²SCAN, and a calculation can end in one that is up to 0.1 eV per atom above the lowest, with another gap and another ranking of the magnetic orders.", "The ground state's moments on neptunium are the spins alone, without the orbital moments that spin–orbit coupling brings. The real moments on neptunium, and their order, may be quite different, or they may vanish.", "r²SCAN puts the filled 5f levels of neptunium too high and the empty ones too low, so the real gap may be much wider than r²SCAN's.", "The ground state's band edges weren't searched for again with spin–orbit coupling, so its gap with that may be too wide. The ground state's two gaps alone don't show whether spin–orbit coupling has inverted the bands.", "With spin–orbit coupling a gap in r²SCAN+rVV10 is usually too narrow, unless the bands are inverted, so it needn't be nearer the real one than the gap without.", "r²SCAN+rVV10 can choose the wrong magnetic order, or give one to a crystal that really has none."], "caution": "Some of these results are doubtful; see the notes after them.", "values": {"refractive_index_at_long_wavelengths": 2.52, "electronic_permittivity": 6.35, "refractive_index_at_589_nm": 2.61, "refractive_index_at_589_nm_by_polarisation": {"at 13° from c": 2.41, "at 26° from a": 2.6, "along b": 2.8}, "birefringence_at_long_wavelengths": 0.455, "birefringence_at_589_nm": 0.387, "abbe_number": null, "onset_of_direct_absorption_at_1_per_μm_eV": 1.35, "onset_above_band_gap_eV": 0.21, "onset_of_direct_absorption_at_10_per_μm_eV": 2.61, "direct_absorption_at_589_nm_per_μm": 4.3, "efficiency_of_an_ideal_solar_cell_0.5_μm_thick_by_direct_absorption_percent": 26.7}, "structure": {"cell": {"a": 19.23, "b": 4.279, "c": 9.155, "beta": 103.51}, "sites": [["K", "2a", 0, 0, 0], ["K", "4i", 0.3483, 0, 0.659], ["Tl", "2c", 0, 0, 0.5], ["Np", "4i", 0.331, 0, 0.165], ["Se", "4i", 0.175, 0, 0.6323], ["Se", "4i", 0.1766, 0, 0.0581], ["Se", "4i", 0.4742, 0, 0.2359]], "relaxed_in": "r²SCAN+rVV10", "starting_structure": "a calculated one from the Alexandria database"}, "ground_state": {"method": "r²SCAN+rVV10", "program": "dft", "energy_above_hull_meV_per_atom": 31, "magnetic_order": "antiferromagnetic"}, "notes_on_the_results": {"notes": ["Spin–orbit coupling takes much of r²SCAN+rVV10's gap, so this spectrum, which lacks it, may be far from the real one.", "Every transition is moved up by 0.67 eV, which makes the least direct gap 1.33 eV, as in HSE06. The band gap in HSE06 is 1.14 eV, and without phonons nothing is absorbed between the two.", "The transition across r²SCAN+rVV10's least direct gap is weak: its Kane energy 2|p|²/m is 0.06 eV, as a mean over polarisations. The first transition at that point whose mean Kane energy is 1 eV or more lies 2.65 eV higher.", "Some polarisation reaches 1 per μm at 1.33 eV, and at 1.88 eV all of them do, a spread of 0.55 eV. The first polarisation lies at 45° from c and the last at 36° from c, 81° apart.", "Up to 8 eV, the mean ε₂, smoothed by 0.1 eV, has peaks of 2.1 at 1.6 eV and 7.4 at 5.0 eV.", "Light of 589 nm lies above the direct gap, so the index there is the real part of a complex one, which we haven't tested and which can change fast with the wavelength. The mean index rises by 0.2126 from 656 to 486 nm, for an Abbe number of 7.6, which doesn't count, since the crystal absorbs at or near those wavelengths.", "Sunlight (AM1.5G) offers 42.8 mA/cm² above the band gap of 1.14 eV, of which a film 500 nm thick on a mirror, with no reflection at its front, absorbs 34.5 by direct transitions. With only the radiative loss of a perfect absorber with that gap, a film's efficiency would be 26.7%. That is as uncertain as the absorption near the edge.", "The shift exceeds the gap that it corrects, so the strength of the absorption near the edge is uncertain. Where that absorption is strong, the index is uncertain too, even at long wavelengths. In a magnet one shift for all transitions is crude, and those within an ion's own shell, which colour many such crystals, are missing. With Tl and Np, spin–orbit coupling could lower the edge by anything from almost nothing to about 1.2 eV, and no value from this spectrum is corrected for that. If p, d or f levels of Tl and Np form a band edge, spin–orbit coupling mixes them, which can brighten a weak or forbidden transition, though not one that parity forbids, and can shrink the spread between polarisations. r²SCAN+rVV10 misplaces the f levels of Np, so the transitions from or to them are unreliable."]}, "run_times": {"this_property": ["HSE06 single point with band energies, 2 runs (24 atoms, 15 k-points, bands at 9 k-points, spin-polarised): 23 to 97 min each on 32 vCPUs (Intel Xeon).", "PBEsol+U single point, 2 runs (24 atoms, 5 k-points, spin-polarised): 2.4 to 8.3 min each on 4 vCPUs (Intel Xeon).", "PBEsol+U search for the lowest filling of the orbitals (24 atoms, 5 k-points, spin-polarised, light settings): 12 min on 4 vCPUs (Intel Xeon).", "r²SCAN+rVV10 single point with independent-particle optics, 2 runs (24 atoms, 60 k-points, spin-polarised): 5.2 min (1 k-point for the optics, 86 empty bands) and 73 min (176 empty bands, k·p interpolation between the k-points) on 16 vCPUs (Intel Xeon).", "Together these used 87 vCPU-hours."]}}